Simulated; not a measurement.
{"formula": "MoSe2", "space_group": "P6_3/mmc", "property": "a dopant's or impurity's charge states, levels and formation energy", "of": {"defect": "Y on Mo's site"}, "series": ["Guests on Mo's site in MoSe2 (P6_3/mmc)", "Y on Mo's site in different crystals"], "results": {"r²SCAN+rVV10": {"method": {"name": "r²SCAN+rVV10 supercell at one k-point, searched from several starting structures in PBEsol, corrected for its size, and set against HSE06's band edges, with the energies of the states that are stable or nearly so from a larger supercell of 114 atoms at four k-points", "program": "VASP 6.6.1 for the supercells and the alignment of the band edges, and our DFT code for the host's permittivities, gap in HSE06 and competing phases, with our own scripts for the search, the relaxations and the size correction", "known_error": "As it's run here, 23 levels of single acceptors were 0.20 eV from measured ones on average, or 48% of their mean depth, and mostly too deep. It gave no value for 1 more, which may be the harder ones. The tests of the method as it's run here weren't blind: the calculation, and our rules for which values count, were refined after results on those cases had been seen, though nothing was fitted to them. With earlier builds and no larger supercell, a blind test missed our pass mark on 15 acceptors, whose depths were 0.20 eV from measured ones on average (75% of the mean depth), and mostly too large. Formation energies were checked only for 8 interstitial 3d metals in Si, and were 0.43 eV (16%) from measured ones on average, and mostly too low.", "formation_energies": "They are VASP's, all lowered by 0.01 eV, which is our DFT code's difference from it on single points at a charge of −2, each with its own elements. That is because VASP's PAW files here are lighter."}, "values": {"host_band_gap_in_HSE06_eV": 1.39, "stable_charges": [0, -1, -2, -3], "transition_levels": [{"charges": "0/-1", "above_valence_band_eV": 0.34, "below_conduction_band_eV": 1.06}, {"charges": "-1/-2", "above_valence_band_eV": 0.66, "below_conduction_band_eV": 0.73}, {"charges": "-2/-3", "above_valence_band_eV": 1.11, "below_conduction_band_eV": 0.28}], "formation_energy_with_fermi_level_at_valence_band_top_eV": {"+1": 3.6, "0": 3.46, "-1": 3.8, "-2": 4.46, "-3": 5.57}, "formation_energy_with_fermi_level_in_mid_gap_eV": 3.07, "growth_for_these_energies": {"favours_the_defect": "most", "chemical_potentials_from_elements_at_0_K_eV": {"Y": -5.57, "Mo": -2.27}, "in_equilibrium_with": ["elemental Se", "solid Y₈Se₁₅ (structure by analogy)"]}, "unpaired_electrons": {"0": null, "-1": null, "-2": 1, "-3": 0}, "capture_of_a_carrier": {"check_of_the_relaxation_energy": {"method": "r²SCAN+rVV10 in VASP, on its own structures, corrected for each cell's size", "in_the_first_supercell_at_one_k_point_eV": 0.02, "in_114_atoms_with_four_k_points_eV": 0.04}, "charge_before": 0, "captures": "electron", "zero_phonon_line_eV": 1.06, "relaxation_energy_eV": 0.02, "mean_phonon_energy_meV": null, "huang_rhys_factor": null, "classical_barrier_to_nonradiative_capture_eV": null, "emission_peak_if_radiative_eV": 1.04, "emission_width_at_300_K_eV": 0.08}}, "bader_charges": {"method": "Bader's partition of r²SCAN+rVV10's density in our DFT code, on VASP's structures and spins, in units of e. They are usually much smaller than formal charges.", "by_the_cell's_charge": {"0": {"guest": 1.71, "atom_that_it_replaces": 1.07, "nearest_neighbours": [{"element": "Se", "count": 6, "mean_charge": -0.67, "in_the_perfect_crystal": -0.53}]}, "−1": {"guest": 1.7, "atom_that_it_replaces": 1.07, "nearest_neighbours": [{"element": "Se", "count": 6, "mean_charge": -0.7, "in_the_perfect_crystal": -0.53}]}, "−2": {"guest": 1.67, "atom_that_it_replaces": 1.07, "nearest_neighbours": [{"element": "Se", "count": 6, "mean_charge": -0.73, "in_the_perfect_crystal": -0.53}]}, "−3": {"guest": 1.65, "atom_that_it_replaces": 1.07, "nearest_neighbours": [{"element": "Se", "count": 6, "mean_charge": -0.76, "in_the_perfect_crystal": -0.53}]}}}, "second_code": {"method": "Our DFT code repeated the stable states in r²SCAN+rVV10 as single points on VASP's structures and spins, with its own PAW files and its own energies of the elements. It then searched each for a lower electronic state, with the spin free and the atoms held. The structures, the band edges, any change in a larger supercell and any hydrogen-like estimate are taken from the first calculation, so those aren't checked.", "levels_above_valence_band": {"(0/−1)": {"VASP_eV": 0.34, "dft_eV": 0.34, "difference_as_percent_of_the_gap": 0.5}, "(−1/−2)": {"VASP_eV": 0.66, "dft_eV": 0.67, "difference_as_percent_of_the_gap": 0.5}, "(−2/−3)": {"VASP_eV": 1.11, "dft_eV": 1.11, "difference_as_percent_of_the_gap": 0.1}}, "formation_energy_from_the_elements_in_mid_gap": {"VASP_eV": -0.23, "dft_eV": -0.24, "difference_as_percent": -3.9}, "search_by_charge": {"0": "It found no state more than 0.05 eV lower.", "−1": "It found no state more than 0.05 eV lower.", "−2": "It found no state more than 0.05 eV lower.", "−3": "It found no state more than 0.05 eV lower."}}, "g0w0": {"method": "Our DFT code ran G₀W₀ from r²SCAN, without spin–orbit coupling, on the host's own cell, with a k-mesh of 5×5×2, and on the defect's closed shells, with the supercell's 54 sites and one k-point. A closed shell's quasiparticle gives the level with the atoms held, and our own code corrects that for the cell's size, taking its charge as a point. It also adds the change that treating the layers as dielectric slabs makes to r²SCAN+rVV10's level in that cell. VASP's energy of the relaxation that follows is added where an electron leaves, and subtracted where one arrives. A level that takes several electrons at once is the mean of its steps. These levels weren't converged in the cell's size or checked against measurements, and a d or f level can depend strongly on the functional from which G₀W₀ starts.", "host's_gap_eV": 1.3, "levels": {"(−2/−3)": {"r²SCAN+rVV10's_level_as_percent_of_HSE06's_gap": 80, "G₀W₀'s_level_above_its_valence_band_eV": 1.16, "as_percent_of_its_gap": 89, "steps": [{"from_charge": -3, "to_charge": -2, "G₀W₀'s_level_with_the_atoms_held_eV": 1.13, "r²SCAN+rVV10's_relaxation_energy_eV": 0.02, "change_in_a_larger_supercell_eV": 0.01}]}}}}, "HSE06": {"method": {"name": "HSE06 supercell at one k-point, with the atoms relaxed from where r²SCAN+rVV10 left them after a search in PBEsol, and corrected for its size, with r²SCAN+rVV10's changes of energy in a larger supercell of 114 atoms at four k-points", "program": "Our DFT code, after the semilocal runs in VASP 6.6.1, with our own scripts for the search, the relaxations and the size correction", "known_error": "As it's run here, 22 levels of single acceptors were 0.12 eV from measured ones on average, or 29% of their mean depth. It gave no value for 2 more, which may be the harder ones. The tests of the method as it's run here weren't blind: the calculation, and our rules for which values count, were refined after results on those cases had been seen, though nothing was fitted to them."}, "values": {"host_band_gap_eV": 1.41, "stable_charges": [0, -1, -2, -3], "transition_levels": [{"charges": "0/-1", "above_valence_band_eV": 0.26, "below_conduction_band_eV": 1.15}, {"charges": "-1/-2", "above_valence_band_eV": 0.59, "below_conduction_band_eV": 0.83}, {"charges": "-2/-3", "above_valence_band_eV": 1.03, "below_conduction_band_eV": 0.38}], "capture_of_a_carrier": {"check_of_the_relaxation_energy": {"method": "r²SCAN+rVV10 in VASP, on its own structures, corrected for each cell's size", "in_the_first_supercell_at_one_k_point_eV": 0.02, "in_114_atoms_with_four_k_points_eV": 0.04}, "charge_before": 0, "captures": "electron", "zero_phonon_line_eV": 1.15, "relaxation_energy_eV": 0.03, "mean_phonon_energy_meV": null, "huang_rhys_factor": null, "classical_barrier_to_nonradiative_capture_eV": null, "emission_peak_if_radiative_eV": 1.12, "emission_width_at_300_K_eV": 0.09}}}, "DD-RSH-CAM": {"method": {"name": "DD-RSH-CAM supercell at one k-point, with the atoms relaxed from where r²SCAN+rVV10 left them after a search in PBEsol, and corrected for its size, with r²SCAN+rVV10's changes of energy in a larger supercell of 114 atoms at four k-points", "program": "Our DFT code, after the semilocal runs in VASP 6.6.1, with our own scripts for the search, the relaxations and the size correction", "known_error": "As it's run here, 20 levels of single acceptors were 0.53 eV from measured ones on average, or 122% of their mean depth, and mostly too deep. We count that as a miss. It gave no value for 4 more, which may be the harder ones. The tests of the method as it's run here weren't blind: the calculation, and our rules for which values count, were refined after results on those cases had been seen, though nothing was fitted to them."}, "values": {"host_band_gap_eV": 1.38, "stable_charges": [0, -1, -2, -3], "transition_levels": [{"charges": "0/-1", "above_valence_band_eV": 0.28, "below_conduction_band_eV": 1.11}, {"charges": "-1/-2", "above_valence_band_eV": 0.6, "below_conduction_band_eV": 0.78}, {"charges": "-2/-3", "above_valence_band_eV": 1.04, "below_conduction_band_eV": 0.34}], "capture_of_a_carrier": {"check_of_the_relaxation_energy": {"method": "r²SCAN+rVV10 in VASP, on its own structures, corrected for each cell's size", "in_the_first_supercell_at_one_k_point_eV": 0.02, "in_114_atoms_with_four_k_points_eV": 0.04}, "charge_before": 0, "captures": "electron", "zero_phonon_line_eV": 1.11, "relaxation_energy_eV": 0.03, "mean_phonon_energy_meV": null, "huang_rhys_factor": null, "classical_barrier_to_nonradiative_capture_eV": null, "emission_peak_if_radiative_eV": 1.08, "emission_width_at_300_K_eV": 0.09}}}}, "agreement": "The functionals r²SCAN+rVV10, HSE06 and DD-RSH-CAM agree that this defect can turn negative (an acceptor level), and that it is stable at a charge of 0, −1, −2 and −3. A level counts here however deep it is, and needn't dope the crystal. Of the levels that can be compared, (−2/−3) differs most: r²SCAN+rVV10, HSE06 and DD-RSH-CAM put it 80%, 73% and 75% of the way up their gaps, and differ by 7% of the gap. These results aren't independent: the hybrids start from r²SCAN+rVV10's structures and spins, or from each other's, and try no other charge, and r²SCAN+rVV10 takes HSE06's band edges.", "formation_energy_from_the_elements_in_mid_gap": {"about": "The guest comes from its element at 0 K, and any atom that it replaces returns to its own, so no compound limits their chemical potentials. The Fermi level is in the middle of HSE06's gap, and each method has its own lowest charge there. The elements have r²SCAN's structures and magnetic orders in each method, but for weak moments and moves worth under 0.05 eV, and any change that r²SCAN found in a larger supercell is added in each. Unless it's noted otherwise, the r²SCAN and rev-vdW-DF2 values are VASP's, shifted by our DFT code's difference from it on single points in r²SCAN. The HSE06 value comes from the same code and supercells as its levels, with no dispersion forces. The rev-vdW-DF2 value comes from single points in VASP on r²SCAN's structures and spins, at each charge within 0.5 eV of the lowest in r²SCAN. HSE06's and rev-vdW-DF2's formation energies haven't been checked against measurements. HSE06's value rests on elemental Mo and Y, and a hybrid is poorly suited to a metal with partly filled d bands.", "r²SCAN+rVV10": {"program": "VASP, shifted towards our DFT code", "charge": -2, "energy_eV": -0.24}, "HSE06": {"program": "our DFT code", "charge": -2, "energy_eV": -0.26, "by_charge_with_fermi_level_at_valence_band_top_eV": {"0": 0.31, "−1": 0.57, "−2": 1.15, "−3": 2.19}}, "rev-vdW-DF2": {"program": "VASP, shifted towards our DFT code", "charge": -2, "energy_eV": -0.14}, "agreement": {"on_the_sign": "they agree", "spread_eV": 0.12, "spread_as_percent_of_the_mean_size": 56}}, "explaining_quantities": {"about": "These are for the first supercell, and the charges that came out stable, except those whose energy is only an estimate. Each functional relaxes from the last one's structure, and stops once it's predicted to gain under 8 meV more (16 in r²SCAN, after its first step), so distances may be a few hundredths of an Å off its own minimum, or still the last one's. One k-point can split bonds that should be equal, by as much as 6% for a soft centre in a narrow gap, and so a splitting of that size doesn't show a real distortion. A guest's move off its site may be false too. Orbitals are Kohn–Sham ones at the supercell's one k-point, which misses the band edges, and count from that functional's own valence-band top with no correction for the cell's charge, so they aren't transition levels. The nearest atoms needn't all be bonded.", "host_band_edges_on_r²SCAN+rVV10's_structure_with_the_mean_potentials_aligned": {"r²SCAN+rVV10": {"valence_band_top_eV": 0.0, "conduction_band_bottom_eV": 0.98}, "HSE06": {"valence_band_top_eV": -0.24, "conduction_band_bottom_eV": 1.15}}, "host_static_permittivity_in_r²SCAN_principal_values": [6.8, 16.4, 16.4], "r²SCAN+rVV10": {"moments_and_shares": "within VASP's atomic spheres", "nearest_atoms_of_the_replaced_atom_Å": {"Se": [2.52, 2.52, 2.53, 2.53, 2.53, 2.53]}, "by_charge": {"0": {"is_settled": false, "no_atom_moved_in_this_functional": true, "nearest_atoms_Å": {"Se": [2.7, 2.7, 2.72, 2.72, 2.72, 2.72]}, "guest_off_its_site_Å": 0.0, "largest_move_of_a_host_atom_Å": 0.2, "the_cell's_moment_μB": 3, "moment_on_the_guest_μB": 0.15, "highest_filled_orbital": {"eV": -0.21, "percent_on_the_guest": 4}, "lowest_empty_orbital": {"eV": 0.0, "percent_on_the_guest": 5}}, "-1": {"is_settled": false, "no_atom_moved_in_this_functional": true, "nearest_atoms_Å": {"Se": [2.7, 2.7, 2.72, 2.72, 2.72, 2.72], "Mo": [3.37]}, "guest_off_its_site_Å": 0.01, "largest_move_of_a_host_atom_Å": 0.21, "the_cell's_moment_μB": 2, "moment_on_the_guest_μB": 0.11, "highest_filled_orbital": {"eV": 0.08, "percent_on_the_guest": 5}, "lowest_empty_orbital": {"eV": 0.41, "percent_on_the_guest": 6}}, "-2": {"no_atom_moved_in_this_functional": true, "nearest_atoms_Å": {"Se": [2.7, 2.7, 2.71, 2.71, 2.71, 2.72], "Mo": [3.35, 3.36, 3.36, 3.37]}, "guest_off_its_site_Å": 0.02, "largest_move_of_a_host_atom_Å": 0.2, "the_cell's_moment_μB": 1, "moment_on_the_guest_μB": 0.06, "highest_filled_orbital": {"eV": 0.43, "percent_on_the_guest": 8}, "lowest_empty_orbital": {"eV": 0.66, "percent_on_the_guest": 8}}, "-3": {"no_atom_moved_in_this_functional": true, "nearest_atoms_Å": {"Se": [2.69, 2.7, 2.71, 2.72, 2.72, 2.72], "Mo": [3.35, 3.35, 3.36]}, "guest_off_its_site_Å": 0.01, "largest_move_of_a_host_atom_Å": 0.19, "the_cell's_moment_μB": 0, "highest_filled_orbital": {"eV": 0.73, "percent_on_the_guest": 8}, "lowest_empty_orbital": {"eV": 1.17, "percent_on_the_guest": 0}}}}, "HSE06": {"moments_and_shares": "Hirshfeld's and Voronoi's, in our DFT code", "nearest_atoms_of_the_replaced_atom_Å": {"Se": [2.51, 2.51, 2.51, 2.51, 2.52, 2.52]}, "by_charge": {"0": {"nearest_atoms_Å": {"Se": [2.7, 2.7, 2.71, 2.71, 2.72, 2.72]}, "guest_off_its_site_Å": 0.0, "largest_move_of_a_host_atom_Å": 0.21, "the_cell's_moment_μB": 3, "moment_on_the_guest_μB": 0.2, "highest_filled_orbital": {"eV": -0.28, "percent_on_the_guest": 2}, "lowest_empty_orbital": {"eV": 0.35, "percent_on_the_guest": 5}}, "-1": {"nearest_atoms_Å": {"Se": [2.69, 2.69, 2.71, 2.71, 2.72, 2.72]}, "guest_off_its_site_Å": 0.01, "largest_move_of_a_host_atom_Å": 0.21, "the_cell's_moment_μB": 2, "moment_on_the_guest_μB": 0.14, "highest_filled_orbital": {"eV": 0.06, "percent_on_the_guest": 5}, "lowest_empty_orbital": {"eV": 0.86, "percent_on_the_guest": 7}}, "-2": {"nearest_atoms_Å": {"Se": [2.69, 2.69, 2.7, 2.7, 2.71, 2.71], "Mo": [3.34, 3.36]}, "guest_off_its_site_Å": 0.03, "largest_move_of_a_host_atom_Å": 0.21, "the_cell's_moment_μB": 1, "moment_on_the_guest_μB": 0.07, "highest_filled_orbital": {"eV": 0.49, "percent_on_the_guest": 7}, "lowest_empty_orbital": {"eV": 1.18, "percent_on_the_guest": 7}}, "-3": {"nearest_atoms_Å": {"Se": [2.69, 2.69, 2.7, 2.7, 2.7, 2.71], "Mo": [3.35, 3.35, 3.36]}, "guest_off_its_site_Å": 0.01, "largest_move_of_a_host_atom_Å": 0.19, "the_cell's_moment_μB": 0, "highest_filled_orbital": {"eV": 0.81, "percent_on_the_guest": 7}, "lowest_empty_orbital": {"eV": 1.51, "percent_on_the_guest": 0}}}}, "DD-RSH-CAM": {"moments_and_shares": "Hirshfeld's and Voronoi's, in our DFT code", "nearest_atoms_of_the_replaced_atom_Å": {"Se": [2.51, 2.51, 2.52, 2.52, 2.52, 2.52]}, "by_charge": {"0": {"nearest_atoms_Å": {"Se": [2.7, 2.7, 2.71, 2.72, 2.72, 2.72]}, "guest_off_its_site_Å": 0.0, "largest_move_of_a_host_atom_Å": 0.21, "the_cell's_moment_μB": 3, "moment_on_the_guest_μB": 0.19, "highest_filled_orbital": {"eV": -0.26, "percent_on_the_guest": 2}, "lowest_empty_orbital": {"eV": 0.38, "percent_on_the_guest": 5}}, "-1": {"nearest_atoms_Å": {"Se": [2.7, 2.7, 2.71, 2.71, 2.72, 2.72]}, "guest_off_its_site_Å": 0.01, "largest_move_of_a_host_atom_Å": 0.22, "the_cell's_moment_μB": 2, "moment_on_the_guest_μB": 0.14, "highest_filled_orbital": {"eV": 0.07, "percent_on_the_guest": 5}, "lowest_empty_orbital": {"eV": 0.85, "percent_on_the_guest": 7}}, "-2": {"nearest_atoms_Å": {"Se": [2.69, 2.69, 2.7, 2.7, 2.71, 2.71], "Mo": [3.34, 3.36, 3.36]}, "guest_off_its_site_Å": 0.03, "largest_move_of_a_host_atom_Å": 0.21, "the_cell's_moment_μB": 1, "moment_on_the_guest_μB": 0.07, "highest_filled_orbital": {"eV": 0.48, "percent_on_the_guest": 7}, "lowest_empty_orbital": {"eV": 1.14, "percent_on_the_guest": 7}}, "-3": {"nearest_atoms_Å": {"Se": [2.69, 2.69, 2.7, 2.7, 2.71, 2.71], "Mo": [3.35, 3.35, 3.36, 3.36]}, "guest_off_its_site_Å": 0.01, "largest_move_of_a_host_atom_Å": 0.19, "the_cell's_moment_μB": 0, "highest_filled_orbital": {"eV": 0.78, "percent_on_the_guest": 7}, "lowest_empty_orbital": {"eV": 1.51, "percent_on_the_guest": 0}}}}}, "structure": {"host": {"relaxed_in": "r²SCAN+rVV10", "relaxed_by": "our DFT code", "cell": {"a": 3.305, "c": 13.093}, "sites": [["Mo", "2c", "1/3", "2/3", 0.25], ["Se", "4f", "1/3", "2/3", 0.6234]], "starting_structure": "a calculated one from the Materials Project"}, "defect_in_r²SCAN+rVV10": {"supercell_vectors_Å": [[9.916, 0.0, 0.0], [4.958, 8.588, 0.0], [0.0, 0.0, 13.093]], "the_16_nearest_atoms_from_the_guest_by_charge_Å": {"0, not settled": [["Se", -1.79, -1.03, 1.74], ["Se", -1.79, -1.03, -1.74], ["Se", 1.81, -1.04, -1.74], ["Se", 1.81, -1.04, 1.74], ["Se", 0.0, 2.09, 1.74], ["Se", 0.0, 2.1, -1.74], ["Mo", 3.38, -0.05, 0.0], ["Mo", 1.65, 2.95, 0.0], ["Mo", -3.38, -0.04, 0.0], ["Mo", -1.73, -2.91, 0.0], ["Mo", -1.65, 2.95, 0.0], ["Mo", 1.73, -2.91, 0.0], ["Se", 0.0, -3.8, 1.63], ["Se", 0.01, -3.8, -1.64], ["Se", 3.29, 1.9, 1.63], ["Se", -3.29, 1.91, 1.64]], "-1, not settled": [["Se", -1.79, -1.03, 1.73], ["Se", -1.79, -1.03, -1.73], ["Se", 1.81, -1.05, 1.73], ["Se", 1.81, -1.05, -1.73], ["Se", -0.01, 2.1, 1.73], ["Se", -0.01, 2.1, -1.73], ["Mo", -1.72, -2.9, 0.0], ["Mo", -3.38, -0.03, 0.0], ["Mo", 3.38, -0.07, 0.0], ["Mo", 1.63, 2.97, 0.0], ["Mo", 1.71, -2.93, 0.0], ["Mo", -1.68, 2.95, 0.0], ["Se", 3.27, 1.89, 1.62], ["Se", 3.27, 1.89, -1.62], ["Se", 0.0, -3.81, -1.64], ["Se", 0.0, -3.81, 1.64]], "-2": [["Se", -1.79, -1.03, 1.74], ["Se", -1.79, -1.02, -1.74], ["Se", 1.81, -1.02, -1.74], ["Se", 1.82, -1.02, 1.73], ["Se", 0.01, 2.09, 1.73], ["Se", 0.01, 2.09, -1.73], ["Mo", -1.7, -2.89, -0.01], ["Mo", -3.36, -0.01, -0.01], ["Mo", 1.74, -2.88, -0.01], ["Mo", 3.37, -0.01, -0.01], ["Mo", 1.66, 2.94, -0.01], ["Mo", -1.63, 2.95, 0.0], ["Se", 0.02, -3.78, 1.63], ["Se", 0.02, -3.78, -1.64], ["Se", -3.27, 1.92, 1.63], ["Se", -3.27, 1.92, -1.64]], "-3": [["Se", -1.77, -1.02, -1.74], ["Se", -1.78, -1.02, 1.75], ["Se", 1.8, -1.03, -1.75], ["Se", 1.8, -1.03, 1.75], ["Se", 0.01, 2.08, 1.75], ["Se", 0.01, 2.08, -1.75], ["Mo", 1.71, -2.88, 0.0], ["Mo", -1.64, 2.93, 0.0], ["Mo", -1.7, -2.9, 0.01], ["Mo", -3.36, -0.02, 0.0], ["Mo", 1.65, 2.94, 0.0], ["Mo", 3.37, -0.04, 0.0], ["Se", 0.01, -3.8, -1.63], ["Se", -3.28, 1.91, 1.64], ["Se", 0.01, -3.8, 1.64], ["Se", -3.28, 1.91, -1.63]]}}}, "notes": {"on all the methods": ["Charges from +1 to −3 were calculated, in a supercell of 54 atoms whose images lie 9.9 Å apart. There, at one mean-value k-point, away from Γ, VASP relaxed 50 defect structures with PBEsol, and then, with r²SCAN+rVV10, the best at each charge that the defect held. A relaxation stops, often at its first step in the second functional, once it is predicted to gain under 4 meV more in the first or 8 meV in the second (16 after its first step), and that gain is counted. One that runs out of steps may have up to 50 meV left. The size correction (after Kumagai and Oba) uses a static permittivity of 6.8 to 16.4 by axis. That correction takes the crystal as uniform, and served for the search's comparisons of sites, structures and spins in PBEsol and r²SCAN+rVV10, and for relaxation energies. For the formation energies and levels it was then replaced, in each functional and supercell, by a like correction for a Gaussian charge in a stack of dielectric slabs, one for each layer, with 0.6 Å of vacuum between them and the same overall permittivities. That includes a dipole across the nearest gap between layers, whose size was matched to the far atoms' potentials. None of the tests against measurements used the slabs. Of the structures in PBEsol, 28 began from random distortions, at charges of +1, 0, −1, −2 and −3. Where PBEsol left other forms near the best there, the lowest few were relaxed in r²SCAN+rVV10 too. That stage found no clearly lower state that is counted.", "This Y has its usual valence at a charge of −1, so at −3 the last electrons may be trapped on the host's atoms beside it.", "Only the nearest neighbours are listed, so longer bonds may be left out.", "Every value leaves out spin–orbit coupling, which in r²SCAN+rVV10 hardly changes the host's gap.", "The host was relaxed with its symmetry kept. On a coarser k-mesh that both codes took, VASP's gap with the supercell's PAW files differs from our DFT code's in HSE06 by −0.001 eV (−0.1%), and in DD-RSH-CAM by +0.014 eV (+1.0%).", "DD-RSH-CAM's share of exact exchange comes from the electronic permittivity in r²SCAN, and wasn't made self-consistent. Fitted to the screening in the random-phase approximation on r²SCAN's bands, its inverse range is 1.35 Å⁻¹.", "The search can still miss a lower structure. In 91 settled defects of a random sample, twelve further random starting structures at each charge that they held lowered the least energy at some Fermi level by over 0.1 eV in 11, in r²SCAN's first supercell. The median of those falls was 0.4 eV (17% of the gap), and the largest 1.9 eV. Counting unstable charges too, 27 of 424 states fell by over 0.1 eV. This record's values include no such further random structures.", "To scale any error here, 0.1 eV is 7.2% of this crystal's gap in HSE06. The tests and other runs of ours that the methods' notes cite mostly used earlier builds of the programs."], "on r²SCAN+rVV10": ["Aligned by the mean electrostatic potential, HSE06's valence-band top lies 0.24 eV below r²SCAN+rVV10's, and its conduction-band bottom 0.18 eV above r²SCAN+rVV10's, whose gap is 0.98 eV with the supercell's settings. Unless it is said below, a deep level stays put while those edges move, so its depth changes by that edge's shift.", "With r²SCAN+rVV10, VASP also relaxed the states that are stable or nearly so in a larger supercell, of 114 atoms whose images lie 14.4 Å apart, and corrected them likewise. That changed their energies by −0.25 eV at +1, −0.25 eV at 0, −0.23 eV at −1, −0.29 eV at −2 and −0.29 eV at −3. In that cell they and the perfect crystal were last relaxed with four k-points in place of one, which by itself changed their energies by up to 0.02 eV. But at +1 the run with four can't be used, as it didn't finish, moved the far atoms too or brought one of the defect's levels into a band. So the energy there is less sure, and takes that change from the nearest charge that has its own. The results include those changes, while the structures and the relaxation that follows a capture are the first cell's. Any other charge takes the change of the nearest one that was repeated. Counting from the valence-band top, the first cell alone gave (0/−1) at 0.32 eV; (−1/−2) at 0.72 eV; (−2/−3) at 1.11 eV. A still larger cell might move the formation energy by up to as much again, either way.", "No positive state was found to be stable in the gap (though the crossing (+1/0) lies only 0.13 eV inside the valence band).", "At a charge of −1, with two unpaired electrons and 69% of the atoms' spin on four Mo, it has 6 Se at 2.71 Å, where Mo had 6 Se at 2.53 Å. At a charge of 0, with three unpaired electrons and 83% of the atoms' spin on six Mo, it has 6 Se at 2.71 Å, where Mo had 6 Se at 2.53 Å. At a charge of −2, with one unpaired electron and 79% of the atoms' spin on five Mo and one Y, it has 6 Se at 2.71 Å, where Mo had 6 Se at 2.53 Å. At a charge of −3, it has 6 Se at 2.69 to 2.72 Å, where Mo had 6 Se at 2.53 Å.", "At a charge of 0 the defect can capture an electron from the conduction-band bottom, which frees 1.06 eV. The atoms then move, by 0.6 amu^½ Å in mass-weighted distance, and give 0.02 eV to phonons, so the emission peaks at 1.04 eV. They relax too little within the cell for the phonons' energy to be told from noise, but by a classical estimate the band is 0.08 eV wide at half its height at 300 K. As it came, that energy is 28 meV, for a Huang–Rhys factor of 0.7, which is only for information. The two states' parabolas cross 12.8 eV up, which is the classical barrier to capture without light. Any error in HSE06's gap passes into these energies. With so little relaxation the barrier can't be told from noise either. In our tests of an earlier version of this method in GaN, emission peaks were 0.15 to 0.9 eV too low, or 4 to 26% of its gap.", "Each layer's mean position in its plane was held, since in a supercell one defect can make whole layers slide, as it couldn't in a large crystal. The spin isn't settled, since in the first supercell, with one unpaired electron the charge of 0 lies only about 0.02 eV higher than with three; and with no unpaired electrons the charge of −1 lies only about 0.08 eV higher than with two. That near the conduction-band bottom, and at so high a charge, (−2/−3) may not lie in the gap at all, given the error of the correction for the cell's size.", "Where Y has a partly filled d shell, its levels are less sure, since r²SCAN misplaces such a shell.", "The chemical potentials rest on energies at 0 K in r²SCAN+rVV10, by our DFT code, of the elements, the host and any competing phases, each relaxed within its symmetry and searched for lower magnetic states in small cells. Those phases were picked from lists of known and predicted crystals by earlier calculations and learned potentials' estimates, so one may have been missed. Unmeasured cells that seem to be only the host with a little of the guest weren't counted.", "The potentials depend on a compound of which our lists have no measured structure. If it isn't really so stable, the defect would usually cost less."], "on HSE06": ["Our DFT code then relaxed the perfect cell and eight of the defect's structures in HSE06, on the same lattice but without dispersion forces. The perfect cell's atoms moved by up to 0.02 Å, which gained 0.16 eV, and the defect's structures were given the same moves beforehand. The valence-band top and the gap of 1.41 eV are HSE06's by our DFT code for the crystal's own cell, whose atoms were relaxed likewise, but on a k-mesh and with its symmetry kept. That widened the gap by 0.02 eV.", "At each structure's end our DFT code searched for a lower electronic state, with the net spin free. The atoms were held in that search, so it can miss a state that is lower only once they have moved. At a charge of +1 it found a state 0.04 eV lower, with a net moment of 0.0 μB, which isn't counted, since a carrier is in a band or a wide orbital there, which gains too much by exchange with itself in so small a cell.", "With r²SCAN+rVV10, VASP also relaxed the states that are stable or nearly so in a larger supercell, of 114 atoms whose images lie 14.4 Å apart, and corrected them likewise. That changed their energies by −0.25 eV at +1, −0.25 eV at 0, −0.23 eV at −1, −0.29 eV at −2 and −0.29 eV at −3. In that cell they and the perfect crystal were last relaxed with four k-points in place of one, which by itself changed their energies by up to 0.02 eV. But at +1 the run with four can't be used, as it didn't finish, moved the far atoms too or brought one of the defect's levels into a band. So the energy there is less sure, and takes that change from the nearest charge that has its own. HSE06 wasn't run in that cell, and its energies at those charges are given the same changes. Any other charge takes the change of the nearest one that was repeated.", "As the Fermi level rises through the gap, the defect's charge goes from 0 to −1, then −2, then −3. (0/−1) lies 0.26 eV above the valence-band top and 1.15 eV below the conduction-band bottom. (−1/−2) lies 0.59 eV above the valence-band top and 0.83 eV below the conduction-band bottom. (−2/−3) lies 1.03 eV above the valence-band top and 0.38 eV below the conduction-band bottom. No positive state was found to be stable in the gap (though the crossing (+1/0) lies only 0.27 eV inside the valence band).", "Counting from the valence-band top, the study from r²SCAN+rVV10's energies, in HSE06's gap of 1.39 eV on r²SCAN's structure, has (0/−1) at 0.33 eV; (−1/−2) at 0.66 eV; (−2/−3) at 1.11 eV.", "At a charge of −1, with two unpaired electrons and 67% of the atoms' spin on four Mo, it has 6 Se at 2.71 Å, where Mo had 6 Se at 2.51 Å. At a charge of 0, with three unpaired electrons and 83% of the atoms' spin on six Mo and one Y, it has 6 Se at 2.71 Å, where Mo had 6 Se at 2.51 Å. At a charge of −2, with one unpaired electron and 68% of the atoms' spin on three Mo, it has 6 Se at 2.70 Å, where Mo had 6 Se at 2.51 Å. At a charge of −3, it has 6 Se at 2.70 Å, where Mo had 6 Se at 2.51 Å.", "The defect's own relaxation in HSE06 gained 0.05 eV at +1, 0.01 eV at 0, 0.01 eV at −1, 0.03 eV at −2 and 0.01 eV at −3.", "At a charge of 0 the defect can capture an electron from the conduction-band bottom, which frees 1.15 eV. The atoms then move, by 0.7 amu^½ Å in mass-weighted distance, and give 0.03 eV to phonons, so the emission peaks at 1.12 eV. They relax too little within the cell for the phonons' energy to be told from noise, but by a classical estimate the band is 0.09 eV wide at half its height at 300 K. As it came, that energy is 28 meV, for a Huang–Rhys factor of 1.1, which is only for information. The two states' parabolas cross 10.3 eV up, which is the classical barrier to capture without light. Any error in HSE06's gap passes into these energies. With so little relaxation the barrier can't be told from noise either. This hybrid's light, as it's calculated here, wasn't checked against measurement.", "Each layer's mean position in its plane was held, since in a supercell one defect can make whole layers slide, as it couldn't in a large crystal."], "on DD-RSH-CAM": ["Our DFT code then relaxed the perfect cell and eight of the defect's structures in DD-RSH-CAM, on the same lattice but without dispersion forces. The perfect cell's atoms moved by up to 0.02 Å, which gained 0.14 eV, and the defect's structures were given the same moves beforehand. The valence-band top and the gap of 1.38 eV are DD-RSH-CAM's by our DFT code for the crystal's own cell, whose atoms were relaxed likewise, but on a k-mesh and with its symmetry kept. That widened the gap by 0.02 eV. DD-RSH-CAM's share of exact exchange falls from 100% at short range to 8% at long range, which is the inverse of the crystal's electronic permittivity, and is half way between at 0.4 Å. Where a band edge is made of d levels whose shell isn't full, DD-RSH-CAM's gap can be far too wide: by 1 to 3 eV in the monoxides from MnO to NiO (Liu et al., 2020, J. Phys.: Condens. Matter 32, 015502). In our tests it is 0.7 eV too wide in TiO₂, whose shell is empty, and in LiCoO₂, whose cobalt has no moment, it is 6.5 eV where HSE06 gives 4.2.", "At each structure's end our DFT code searched for a lower electronic state, with the net spin free. The atoms were held in that search, so it can miss a state that is lower only once they have moved. At a charge of +1 it found a state 0.06 eV lower, with a net moment of 0.0 μB, which isn't counted, since the host's atoms take moments in it.", "With r²SCAN+rVV10, VASP also relaxed the states that are stable or nearly so in a larger supercell, of 114 atoms whose images lie 14.4 Å apart, and corrected them likewise. That changed their energies by −0.25 eV at +1, −0.25 eV at 0, −0.23 eV at −1, −0.29 eV at −2 and −0.29 eV at −3. In that cell they and the perfect crystal were last relaxed with four k-points in place of one, which by itself changed their energies by up to 0.02 eV. But at +1 the run with four can't be used, as it didn't finish, moved the far atoms too or brought one of the defect's levels into a band. So the energy there is less sure, and takes that change from the nearest charge that has its own. DD-RSH-CAM wasn't run in that cell, and its energies at those charges are given the same changes. Any other charge takes the change of the nearest one that was repeated.", "As the Fermi level rises through the gap, the defect's charge goes from 0 to −1, then −2, then −3. (0/−1) lies 0.28 eV above the valence-band top and 1.11 eV below the conduction-band bottom. (−1/−2) lies 0.60 eV above the valence-band top and 0.78 eV below the conduction-band bottom. (−2/−3) lies 1.04 eV above the valence-band top and 0.34 eV below the conduction-band bottom. No positive state was found to be stable in the gap (though the crossing (+1/0) lies only 0.26 eV inside the valence band).", "Counting from the valence-band top, the study from r²SCAN+rVV10's energies, in HSE06's gap of 1.4 eV, has (0/−1) at 0.33 eV; (−1/−2) at 0.66 eV; (−2/−3) at 1.11 eV. That puts (0/−1) 1.06 eV, (−1/−2) 0.73 eV and (−2/−3) 0.28 eV below HSE06's conduction-band bottom.", "At a charge of −1, with two unpaired electrons and 69% of the atoms' spin on four Mo, it has 6 Se at 2.71 Å, where Mo had 6 Se at 2.51 Å. At a charge of 0, with three unpaired electrons and 84% of the atoms' spin on six Mo and one Y, it has 6 Se at 2.71 Å, where Mo had 6 Se at 2.51 Å. At a charge of −2, with one unpaired electron and 65% of the atoms' spin on three Mo, it has 6 Se at 2.70 Å, where Mo had 6 Se at 2.51 Å. At a charge of −3, it has 6 Se at 2.70 Å, where Mo had 6 Se at 2.51 Å.", "The defect's own relaxation in DD-RSH-CAM gained 0.03 eV at +1, 0.01 eV at 0, 0.01 eV at −1, 0.03 eV at −2 and 0.00 eV at −3.", "At a charge of 0 the defect can capture an electron from the conduction-band bottom, which frees 1.11 eV. The atoms then move, by 0.7 amu^½ Å in mass-weighted distance, and give 0.03 eV to phonons, so the emission peaks at 1.08 eV. They relax too little within the cell for the phonons' energy to be told from noise, but by a classical estimate the band is 0.09 eV wide at half its height at 300 K. As it came, that energy is 28 meV, for a Huang–Rhys factor of 1.0, which is only for information. The two states' parabolas cross 10.4 eV up, which is the classical barrier to capture without light. Any error in DD-RSH-CAM's gap passes into these energies. With so little relaxation the barrier can't be told from noise either. This hybrid's light, as it's calculated here, wasn't checked against measurement.", "Each layer's mean position in its plane was held, since in a supercell one defect can make whole layers slide, as it couldn't in a large crystal."]}, "run_times": ["HSE06 single point, with a search for lower states, in our DFT code, 2 runs (54 atoms): 709 to 2,300 s each on 8 vCPUs (Intel Xeon).", "HSE06 relaxation, with a search for lower states, in our DFT code, 9 runs (54 atoms): 465 to 4,676 s each on 8 vCPUs (AMD EPYC, Intel Xeon).", "HSE06 band edges of the host in our DFT code (6 atoms): 7 s on 16 vCPUs (AMD EPYC).", "HSE06 relaxation of the host's own cell in our DFT code (6 atoms): 10 s on 8 vCPUs (AMD EPYC).", "HSE06 band edges of the host in our DFT code (6 atoms): 25 s on 8 vCPUs (Intel Xeon).", "DD-RSH-CAM single point, with a search for lower states, in our DFT code, 2 runs (54 atoms): 1,775 to 2,968 s each on 8 vCPUs (Intel Xeon).", "DD-RSH-CAM relaxation, with a search for lower states, in our DFT code, 9 runs (54 atoms): 312 to 3,219 s each on 8 vCPUs (AMD EPYC, Intel Xeon).", "DD-RSH-CAM band edges of the host in our DFT code (6 atoms): 7 s on 16 vCPUs (AMD EPYC).", "DD-RSH-CAM relaxation of the host's own cell in our DFT code (6 atoms): 13 s on 8 vCPUs (AMD EPYC).", "DD-RSH-CAM band edges of the host in our DFT code (6 atoms): 30 s on 8 vCPUs (Intel Xeon).", "HSE06 single point of a reference in our DFT code, 2 runs (1 to 2 atoms): 11 to 20 s each on 8 vCPUs (AMD EPYC).", "r²SCAN+rVV10 single point, with a search for lower states, in our DFT code, 5 runs (54 atoms): 118 to 592 s each on 8 vCPUs (AMD EPYC, Intel Xeon).", "r²SCAN+rVV10 single point of a reference in our DFT code, 2 runs (1 to 2 atoms): 4 to 9 s each on 8 vCPUs (AMD EPYC).", "G₀W₀ of the host in our DFT code (6 atoms): 16 s on 16 vCPUs (AMD EPYC).", "G₀W₀ of a doped supercell in our DFT code (54 atoms): 111 s on 16 vCPUs (Intel Xeon)."]}